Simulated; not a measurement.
{"formula": "Sr2InSbP", "space_group": "P2_1/m", "property": "electric field gradients and quadrupole couplings", "method": {"name": "r²SCAN+rVV10", "program": "dft", "known_error": "In our tests on 74 crystals, 83 quadrupole couplings of various elements lay typically 10% from the measured ones, and within 25% four times in five, though small ones can be far off."}, "notes": ["The gradients are for atoms at rest. Vzz is the tensor's principal value of largest size. A coupling is the size of eQVzz/h, for the isotope's tabulated quadrupole moment Q (Stone, IAEA, INDC(NDS)-0833, 2021). A site's number counts its element's sites in the structure's order.", "Spin–orbit coupling is left out, which can move the gradients at and beside In and Sb. In our tests it moved some heavy elements' by next to nothing, and Bi's in Bi₂Se₃ by over half."], "caution": "Some of these results are doubtful; see the notes after them.", "structure": {"cell": {"a": 8.001, "b": 4.403, "c": 9.678, "beta": 107.35}, "sites": [["Sr", "2e", 0.1932, 0.25, 0.462], ["Sr", "2e", 0.1947, 0.25, 0.8958], ["In", "2e", 0.4942, 0.25, 0.2982], ["Sb", "2e", 0.7389, 0.25, 0.8195], ["P", "2e", 0.8127, 0.25, 0.3175]], "relaxed_in": "r²SCAN+rVV10", "starting_structure": "a calculated one from the Alexandria database"}, "values": {"sites": {"Sr1": {"Vzz_1e21_V_per_m2": 1.42, "asymmetry": 0.98, "isotope": "87Sr", "quadrupole_coupling_size_MHz": 10.5, "highest_NQR_line_MHz": 1.6}, "Sr2": {"Vzz_1e21_V_per_m2": 8.49, "asymmetry": 0.11, "isotope": "87Sr", "quadrupole_coupling_size_MHz": 62.6, "highest_NQR_line_MHz": 10.4}, "In": {"Vzz_1e21_V_per_m2": -11.7, "asymmetry": 0.47, "isotope": "115In", "quadrupole_coupling_size_MHz": 218, "highest_NQR_line_MHz": 35.6}, "Sb": {"Vzz_1e21_V_per_m2": -17.6, "asymmetry": 0.06, "Vzz_axis": "at 89° to its shortest bond (to In)", "isotope": "121Sb", "quadrupole_coupling_size_MHz": 230, "highest_NQR_line_MHz": 69.1}, "P": {"Vzz_1e21_V_per_m2": 6.34, "asymmetry": 0.36}}}, "ground_state": {"method": "r²SCAN+rVV10", "program": "dft", "energy_above_hull_meV_per_atom": 121, "magnetic_order": "none"}, "notes_on_the_results": {"notes": ["By Löwdin's projections, Sb's p orbital along the axis of Vzz holds 1.41 electrons, and the two across it 1.16 each on average. These counts move charge from anions to cations, so they compare only between sites with like neighbours, and to about 0.03 electron. In our tests such counts followed large changes of a gradient, but not always those of about 10%.", "At Sr1, Sr2, In and P, a coarser mesh of k-points may change the gradient by up to a quarter, or by 0.04 × 10²¹ V/m² where it is small.", "Where the asymmetry is near 1, Vzz's sign and axis say little."]}, "run_times": {"this_property": ["r²SCAN+rVV10 single point with electric field gradients, 2 runs (10 atoms): 20 s (600 k-points) and 32 s (1,232 k-points) on 16 vCPUs (AMD EPYC).", "r²SCAN+rVV10 single point (10 atoms, 280 k-points): 22 s on 16 vCPUs (AMD EPYC).", "Together these used 20 vCPU-minutes."]}}